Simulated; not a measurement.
{"formula": "Sr3YFe2O9", "space_group": "P-3m1", "property": "magnetocrystalline anisotropy and orbital moments", "method": {"name": "r²SCAN with spin–orbit coupling, by second variation with a local stand-in for r²SCAN's exchange–correlation kernel in the spins' response", "program": "dft", "known_error": "On 20 ferromagnetic metals in our tests, given their measured structures and orders, it had the measured easy direction for 15 and the anisotropy constant within a factor of two for 10, but another order can reverse its sign."}, "notes": ["The finest k-mesh has 2,304 points, with 111 empty bands and a smearing of 0.1 eV.", "An element's sites are numbered as they come in the structure.", "The remaining notes are on the crystal's structure and ground state.", "r²SCAN+U can choose the wrong magnetic order, or give one to a crystal that really has none."], "caution": "The crystal's structure or ground state is in some doubt; see the notes after the results.", "structure": {"cell": {"a": 5.587, "c": 6.997}, "sites": [["Sr", "1a", 0, 0, 0], ["Sr", "2d", "1/3", "2/3", 0.3046], ["Y", "1b", 0, 0, 0.5], ["Fe", "2d", "1/3", "2/3", 0.8387], ["O", "3e", 0.5, 0, 0], ["O", "6i", 0.1764, 0.8236, 0.6897]], "relaxed_in": "r²SCAN+U (U = 2.5 eV on Fe)", "starting_structure": "a calculated one from the Alexandria database"}, "values": {"anisotropy_constant_MJ_per_m3": null}, "ground_state": {"method": "r²SCAN+U", "program": "dft", "energy_above_hull_meV_per_atom": 77, "magnetic_order": "ferromagnetic"}, "notes_on_the_results": {"notes": ["None of the figures below is given as a value, since it is an oxide or a halide that comes out as a metal, which is often false and then spoils the anisotropy.", "Spin–orbit coupling is added to the collinear state by second variation. In r²SCAN the spin moments within atomic spheres are Fe 2.85, O1 0.06, O2 0.06 μB. This calculation leaves out the U, so its moments and gap differ from the ground state's. The net spin moment gives μ₀M = 0.43 T.", "The easy axis comes out as c. Spins at right angles to it, along a, cost 0.0089 meV per magnetic atom more, so K = 0.0150 MJ/m³, to within about 0.0025 from the k-points and their smearing.", "Orbital moments within atomic spheres, in second variation, with the spins along c and then along a, and positive where parallel to the atom's spin: Fe 0.003 and 0.004 μB.", "The remaining notes are on the crystal's structure and ground state.", "The Fe ions lie on a symmetry axis and, by a rough count from the net moment, may have their d level partly filled, and no run started from a Jahn–Teller distortion that alternates from ion to ion. So r²SCAN+U could have missed a gap that needs such a distortion, or an order of the orbitals or charges.", "The crystal comes out as a metal with its U, which suits insulators: a U favours moments, and an order of charges or orbitals that would open a gap can be missed."]}, "run_times": {"this_property": ["r²SCAN single point with force-theorem magnetic anisotropy, 2 runs (15 atoms, 288 k-points, spin-polarised): 37 s and 1.7 min (2,304-point k-mesh for the non-self-consistent bands) on 16 vCPUs (AMD EPYC).", "pymatgen, Ewald sums of magnetic dipoles: 1 s on 4 vCPUs (Intel Xeon).", "Together these used 37 vCPU-minutes."]}}